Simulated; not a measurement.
{"formula": "Ba7Sc6Al2O19", "space_group": "P6_3/mmc", "property": "refractive index and optical absorption", "method": {"name": "r²SCAN by independent particles, moved to HSE06's gap, without excitons, local fields, phonons or spin–orbit coupling", "program": "dft", "known_error": "In our tests on 54 crystals with direct gaps over 1.2 eV, it missed the refractive index measured below the gap by 3% on average, while Abbe numbers were about a quarter too high, and absorption near the edge was often only half the measured."}, "notes": ["The onsets share the error of HSE06's gap. In our tests on 150 semiconductors to which it gave 1 to 4 eV, HSE06 missed the measured gap by 0.3 eV on average, and was up to about 1 eV too narrow in ionic ones.", "The remaining notes are on the crystal's structure and ground state.", "The gap in r²SCAN is typically 20 to 30% too narrow, by our tests."], "values": {"refractive_index_at_long_wavelengths": 1.94, "electronic_permittivity": 3.75, "refractive_index_at_589_nm": 1.97, "refractive_index_at_589_nm_by_polarisation": {"across c": 1.96, "along c": 2.01}, "birefringence_at_long_wavelengths": 0.05, "birefringence_at_589_nm": 0.056, "abbe_number": 36, "onset_of_direct_absorption_at_1_per_μm_eV": 4.26, "onset_above_band_gap_eV": 0.44, "onset_of_direct_absorption_at_10_per_μm_eV": 5.53, "direct_absorption_at_589_nm_per_μm": 0, "efficiency_of_an_ideal_solar_cell_0.5_μm_thick_by_direct_absorption_percent": 0.0}, "structure": {"cell": {"a": 5.797, "c": 35.323}, "sites": [["Ba", "2b", 0, 0, 0.25], ["Ba", "4e", 0, 0, 0.0535], ["Ba", "4f", "1/3", "2/3", 0.107], ["Ba", "4f", "1/3", "2/3", 0.6723], ["Sc", "4e", 0, 0, 0.1483], ["Sc", "4f", "1/3", "2/3", 0.0052], ["Sc", "4f", "1/3", "2/3", 0.5787], ["Al", "4f", "1/3", "2/3", 0.2011], ["O", "2c", "1/3", "2/3", 0.25], ["O", "12k", 0.166, 0.332, 0.6123], ["O", "12k", 0.1684, 0.3368, 0.1848], ["O", "12k", 0.4952, 0.9904, 0.5381]], "relaxed_in": "r²SCAN", "starting_structure": "a calculated one from the Materials Project"}, "ground_state": {"method": "r²SCAN", "program": "dft", "energy_above_hull_meV_per_atom": 0, "magnetic_order": "none"}, "notes_on_the_results": {"notes": ["Every transition is moved up by 0.97 eV, which makes the least direct gap 3.82 eV, as in HSE06. That is also its band gap.", "The transition across r²SCAN's least direct gap, at Γ, is forbidden or nearly so: its Kane energy 2|p|²/m is under 0.01 eV. The first transition at that point whose mean Kane energy is 1 eV or more lies 1.77 eV higher.", "Direct absorption that is under 1 per μm, but can still matter in a thick piece, begins at the least direct gap of 3.82 eV.", "Some polarisation reaches 1 per μm at 4.23 eV, and at 4.43 eV all of them do, a spread of 0.20 eV. By axis, it is first reached at 4.43 eV across c and 4.23 eV along c. In between, the strongest absorption falls back to 1.7 per μm, at 4.43 eV.", "Up to 11 eV, the mean ε₂, smoothed, has peaks of 5.3 at 7.5 eV and 5.1 at 9.5 eV."]}, "run_times": {"this_property": ["HSE06 single point with band energies (68 atoms, 9 k-points, bands at 5 k-points): 58 s on 32 vCPUs (AMD EPYC).", "r²SCAN single point with independent-particle optics, 2 runs (68 atoms, 25 k-points): 53 s (1 k-point for the optics, 239 empty bands) and 23 min (343 empty bands) on 16 vCPUs (AMD EPYC).", "Together these used 6.8 vCPU-hours."]}}